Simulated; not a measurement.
{"formula": "Fe3Pd12Au", "space_group": "P4/mmm", "property": "magnetic ground state among collinear orders", "method": {"name": "r²SCAN", "program": "dft", "known_error": "On metals of V to Ni other than oxides and halides in our tests, it told rightly whether a magnet has a net moment or is an antiferromagnet in 82 of 96, made strong magnets' net moments 14% too large on average, and gave moments to 13 of 22 that have no magnetic order. Its competing phases and elements may have used any of our builds. Put on one zero, their energies agreed within 0.13 meV per atom in nine of ten, but about one magnetic run in fifty ended in another state."}, "notes": ["The moments are spins alone, and a site's is that within a sphere whose radius is about 0.4 of its atom's shortest bond.", "A label such as Fe1 counts that element's sites, in the structure's order.", "The values with spin–orbit coupling rest on a further run, with no atom moved and the spins started along c. All the others leave it out.", "Moments that are too large can reverse the polarisation's sign, as they do in iron.", "r²SCAN puts the magnetic metals Cr, Fe and Co too low in energy beside many of their compounds, so one that has been made can seem unstable, most of all where that element is among its competing phases.", "In our tests r²SCAN made most magnetic metals' net moments too large, a few by over half. A weak moment can be several times too large, and even a large one may not be real."], "caution": "Some of these results are doubtful; see the notes after them.", "values": {"magnetic_order": "ferromagnetic", "kind_of_order_is_decided_in_this_method": true, "net_moment_μB_per_formula_unit": 14.09, "magnetisation_T": 0.7, "site_moments_μB": {"Fe1": 3.57, "Fe2": 3.56, "Pd1": 0.36, "Pd2": 0.22, "Pd3": 0.36, "Pd4": 0.36, "Pd5": 0.31}, "spin_polarisation_at_fermi_level_percent": -47, "with_spin_orbit": {"sizes_of_spin_moments_μB": {"Fe": 3.55, "Pd": {"from": 0.2, "to": 0.35}}, "net_spin_moment_μB_per_formula_unit": 13.77}, "without_it_on_the_same_k_points": {"sizes_of_spin_moments_μB": {"Fe": 3.56, "Pd": {"from": 0.2, "to": 0.35}}, "net_spin_moment_μB_per_formula_unit": 13.82}, "list_of_orders": [{"order": "parallel spins", "energy_meV_per_magnetic_atom": 0}, {"order": "spins opposed in none of the Fe1–Fe2 pairs at 3.87 Å, none of the Fe1–Fe1 pairs at 3.89 Å and all of the Fe2–Fe2 pairs at 7.80 Å", "energy_meV_per_magnetic_atom": 21}, {"order": "spins opposed in all of the Fe1–Fe2 pairs at 3.87 Å, none of the Fe1–Fe1 pairs at 3.89 Å and none of the Fe2–Fe2 pairs at 7.80 Å", "energy_meV_per_magnetic_atom": 76}]}, "structure": {"cell": {"a": 3.886, "c": 15.552}, "sites": [["Fe", "1a", 0, 0, 0], ["Fe", "2g", 0, 0, 0.2491], ["Pd", "1c", 0.5, 0.5, 0], ["Pd", "1d", 0.5, 0.5, 0.5], ["Pd", "2h", 0.5, 0.5, 0.245], ["Pd", "4i", 0, 0.5, 0.1227], ["Pd", "4i", 0, 0.5, 0.3665], ["Au", "1b", 0, 0, 0.5]], "relaxed_in": "r²SCAN", "starting_structure": "a calculated one from the Alexandria database"}, "ground_state": {"method": "r²SCAN", "program": "dft", "energy_above_hull_meV_per_atom": 7}, "notes_on_the_results": {"notes": ["By their coarse meshes of k-points, the list's energies can be several meV off.", "The polarisation is averaged over about 0.1 eV, and is negative since it favours the minority spin.", "This is the lowest state found from 16 collinear starts. The list's distances and energies, per Fe, are from rougher runs with fewer k-points, on the structure relaxed from parallel spins. With the two compared states relaxed and with the full k-points, the best other state lies 19.6 meV per Fe higher. The list leaves out further states, from +96 up."]}}